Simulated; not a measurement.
{"formula": "SrAgSnTe3", "space_group": "P2_1/m", "property": "plasma frequency and Fermi velocity", "method": {"name": "r²SCAN+rVV10", "program": "The DFT code and BoltzTraP2 26.3.1", "known_error": "In our tests on 28 metals, its plasma frequencies missed the measured ones by 13% in the median and were mostly too high, most of all in the magnets Fe and FeSn, at 1.7 and 2.6 times the measured."}, "notes": ["BoltzTraP2 interpolated the bands from 1150 irreducible k-points. The sums over the Fermi surface are at 300 K, without spin–orbit coupling. The plasma frequency is Drude's, unscreened. All electrons are taken to have one mean free path λ, which isn't calculated. Correlations that make electrons heavier are left out."], "values": {"plasma_frequency_eV": 1.64, "rms_fermi_velocity_1e5_m_per_s": 2.54, "resistivity_times_mean_free_path_1e-16_ohm_m2": 51.8, "lowest_plasma_frequency_eV": 1.1, "highest_plasma_frequency_eV": 2.21, "resistivity_times_mean_free_path_along_best_axis_1e-16_ohm_m2": 29.3, "resistivity_times_mean_free_path_along_worst_axis_1e-16_ohm_m2": 113}, "structure": {"cell": {"a": 8.966, "b": 4.455, "c": 9.561, "beta": 103.2}, "sites": [["Ag", "2e", 0.07, 0.25, 0.0778], ["Sr", "2e", 0.1774, 0.25, 0.7498], ["Sn", "2e", 0.6617, 0.25, 0.6435], ["Te", "2e", 0.1091, 0.25, 0.3816], ["Te", "2e", 0.5681, 0.25, 0.321], ["Te", "2e", 0.7422, 0.25, 0.9707]], "relaxed_in": "r²SCAN+rVV10", "starting_structure": "a calculated one from the Alexandria database"}, "ground_state": {"method": "r²SCAN+rVV10", "program": "dft", "energy_above_hull_meV_per_atom": 85, "magnetic_order": "none"}, "notes_on_the_results": {"notes": ["The plasma frequency is 2.21 eV at 3° from c, 1.42 along b and 1.10 at 3° from the normal to the bc plane, with a root mean square of 1.64. On their own k-mesh, these sums have 0.49 states per eV and atom at the Fermi level.", "The resistivity times λ is 29.3 × 10⁻¹⁶ Ω m² along c, 67.0 along b and 113 normal to the bc plane, with a harmonic mean of 51.8."]}, "run_times": {"this_property": ["r²SCAN+rVV10 single point with band energies, 7 runs (12 atoms, 140 k-points): from 16 s (bands at 64 k-points) to 60 s (bands at 1,150 k-points) on 16 vCPUs, summing to 3.5 min.", "BoltzTraP2, band interpolation and Boltzmann transport, 4 runs (12 atoms, 4 bands): from 2 s (160 irreducible k-points) to 5 s (1,150 irreducible k-points) on 4 vCPUs (Intel Xeon), summing to 12 s.", "Together these used 57 vCPU-minutes."]}}